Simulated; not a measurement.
{"formula": "CaMgPBr", "space_group": "R-3m", "property": "effective masses", "method": {"name": "r²SCAN+rVV10 without spin–orbit coupling or phonons, as the bare bands' conductivity masses, averaged over each edge's carriers at 300 K", "program": "The DFT code and BoltzTraP2 26.3.1", "known_error": "In our tests against HSE06 with spin–orbit coupling, r²SCAN's mean masses were 8% off for the electrons of 12 semiconductors and 13% off for the holes of nine, which were mostly too light."}, "notes": ["A carrier's mass is the harmonic mean over directions.", "The distance to the next band is the least at one k-point, among the states within 0.1 eV of the edge.", "Spin–orbit coupling splits a degenerate valence top, and can make the holes' density-of-states mass lighter.", "Values are capped at 50 mₑ. A heavier mass is only rough, and the interpolation's noise can make it far too light.", "Coordinates of k are in the reciprocal axes of the conventional cell.", "The remaining notes are on the crystal's structure and ground state.", "The gap in r²SCAN+rVV10 is typically 20 to 30% too narrow, by our tests."], "structure": {"cell": {"a": 4.222, "c": 39.489}, "sites": [["Ca", "6c", 0, 0, 0.0881], ["Mg", "6c", 0, 0, 0.3097], ["P", "6c", 0, 0, 0.3767], ["Br", "6c", 0, 0, 0.206]], "relaxed_in": "r²SCAN+rVV10", "starting_structure": "a calculated one from the Alexandria database"}, "values": {"electron_mass_mₑ": 0.48, "electron_masses_by_direction_mₑ": {"in the ab plane": 0.34, "along c": 2.2}, "electron_density_of_states_mass_mₑ": 1.5, "effective_density_of_conduction_states_at_300_K_per_cm3": 4.4e+19, "conduction_bottom_at": "zone-boundary point k = (0, 0.5, 1)", "distance_to_the_next_conduction_band_eV": 0.5, "hole_mass_mₑ": 1.4, "hole_masses_by_direction_mₑ": {"in the ab plane": 0.95, "along c": "over 50"}, "hole_density_of_states_mass_mₑ": 3.1, "effective_density_of_valence_states_at_300_K_per_cm3": 1.4e+20, "valence_top_at": "Γ", "distance_to_the_next_valence_band_eV": 0.0}, "ground_state": {"method": "r²SCAN+rVV10", "program": "dft", "energy_above_hull_meV_per_atom": 3, "magnetic_order": "none"}, "notes_on_the_results": {"notes": ["Holes, whose edge lies at Γ: 0.95 mₑ in the ab plane and 140 along c, with a harmonic mean of 1.43. Their density-of-states mass, with all bands and valleys, is 3.10 mₑ. Two bands meet at the edge, to within 5 meV."]}, "run_times": {"this_property": ["r²SCAN+rVV10 single point with band energies (8 atoms, 64 k-points, bands at 42 k-points): 11 s on 4 vCPUs (Intel Xeon).", "r²SCAN+rVV10 single point with band energies, 4 runs (8 atoms, 64 k-points): from 8 s (bands at 159 k-points) to 14 s (bands at 320 k-points) on 16 vCPUs (Intel Xeon), summing to 47 s.", "BoltzTraP2, band interpolation and Boltzmann transport (8 atoms, 6 bands, 413 irreducible k-points): 3 s on 4 vCPUs (AMD EPYC).", "Together these used 13 vCPU-minutes."]}}